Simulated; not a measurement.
{"molecule": "TaF4(OH)", "what": "How tetrafluoro(hydroxo)tantalum ionises, takes up an electron and breaks into ions, in the gas", "formula": "HF4OTa", "ligands": {"OH": "hydroxo"}, "about": "Each species is calculated as one molecule in vacuum, in its lowest form found. Molecules are chosen to fill series, and some have never been made.", "series": ["The ions of MF4(OH), in the gas", "The ions of TaF4X, in the gas", "The ions of TaFₙ(OH), in the gas", "Ions by the loss of F from MF4(OH), in the gas", "Ions by the loss of F from TaF4X, in the gas", "Ions by the loss of F from TaFₙ(OH), in the gas", "Ions by the loss of OH from MF4(OH), in the gas", "Ions by the loss of X from TaF4X, in the gas", "Ions by the loss of OH from TaFₙ(OH), in the gas"], "method": {"program": "PySCF 2.15.1, with density fitting. Our own code converges most of its orbitals, by direct minimisation, moves the atoms, and does some of its sums in a faster order.", "structures": "Relaxed in ωB97X-D3(BJ) and def2-TZVP (def2-SVP on C and H past 12 atoms), with core potentials beyond Kr, and with diffuse s and p functions for an anion. Differences of its forces gave the harmonic vibrations. Hirshfeld's charges and spins rest on spherical, spin-restricted Hartree–Fock atoms in their ground configurations, with fractional fillings.", "search": "A neutral's shapes, conformers and spins were searched with the learned potential OrbMol-v2, and then with DFT. Each ion was relaxed in its likely spins, first in def2-SVP, from the neutral's structure, from forms that the potential proposed and, with up to 8 atoms, from stretched and bent ones. It's the lowest form that any start reached, even if its bonds changed. Other isomers weren't searched for, and may lie lower.", "energies": "Differences of single points on those structures, with all electrons and scalar relativity (X2C), in x2c-TZVPPall with diffuse s, p and d functions (on H, x2c-TZVPall with a diffuse s). Each electronic state is the lowest found in ωB97X-D3(BJ), and the other methods start from it. Open shells are unrestricted, and so is a singlet where that was found to lower it. The main method is ωB97M-V, whose VV10 term is added after convergence, and B2GP-PLYP is a double hybrid. Each species has the spin that is lowest in ωB97M-V, unless all three other functionals put another lower. PBE0, and r²SCAN more so, tend to spread a hole or an extra electron too widely, which makes such ions too stable. An anion counts only if it holds its electron, in ωB97M-V and at its own structure, since the energy of one that doesn't depends on the basis.", "CCSD(T)": "On BHandHLYP's determinant of the same state, in x2c-QZVPPall with diffuse s to f functions (on H, x2c-TZVPPall with diffuse s and p). The empty orbitals are cut to the natural ones with fillings over about 10⁻⁴, and MP2 adds the rest. The valence is correlated, with the outer core of groups 1 to 12 and the filled d shell of groups 13 and 14. It isn't extrapolated to a complete basis.", "shared_terms": "Every method's value includes the same spin–orbit shift, from two-component X2C with Boettger's screening, in a split-valence basis, with 30% exact and 70% non-collinear Slater exchange, whose spin part is scaled where a transition metal's spin would otherwise change. In tests that scaling itself lowered a state by up to 0.14 eV (2% of an ionisation energy), and which states had it isn't recorded. The shift can also miss much of a degenerate level's lowering, which matters most in small radicals of heavy metals. Adiabatic values and thresholds are for 0 K, with the same unscaled zero-point energies. Vertical ones have none. An affinity is positive where the anion lies below the neutral.", "neutrals_whose_search_was_refined_in_PBE0-D3(BJ)_in_dft": ["TaF4(OH)", "TaF3(OH)", "TaF4", "OH"]}, "checks_against_measurements": ["On 24 measured vertical ionisation energies of transition metals' compounds (d⁰ and d¹⁰ halides and oxides, metallocenes and two carbonyls), ωB97M-V is off by a mean of 0.22 eV (2.3%), which passes the limit of 5% that was set beforehand, as do its trends. It had no case like this one, so this counts as unchecked.", "On 23 measured adiabatic ionisation energies of transition metals' compounds (small oxides, carbonyls, Cp compounds and three monofluorides), ωB97M-V is off by a mean of 0.22 eV (2.9%), which passes the limit of 5% that was set beforehand, as do its trends. It had no case like this one, so this counts as unchecked.", "On 36 measured adiabatic electron affinities of transition metals' compounds (mostly oxides and carbonyls, with only two halides), ωB97M-V is off by a mean of 0.20 eV (9.8%), which passes the limit of 12% that was set beforehand, as do its trends. It had no case like this one, so this counts as unchecked.", "On 14 measured vertical detachment energies (two thirds of them of metal halides' closed-shell anions), ωB97M-V is off by a mean of 0.13 eV (2.7%), but that is too few to judge. It gave no value for 1 more. Its mean signed error is -2.0%, and its largest is 0.22 eV. Its differences between related molecules are 17% off, and 5 of the 5 that are clearly not zero have the right sign. The other methods' mean errors are PBE0-D3(BJ) 11.1% on 14, r²SCAN-D4 15.0% on 14, B2GP-PLYP-D3(BJ) 5.4% on 14, CCSD(T) 1.2% on 14.", "On 16 measured thresholds of dissociative ionisation (of halomethanes, three hydrides and three carbonyls), ωB97M-V is off by a mean of 0.25 eV (2.1%), which passes the limit of 3% that was set beforehand, as do its trends. It had no case like this one, so this counts as unchecked.", "Vertical affinities and the other thresholds have no check of their own."], "check_of_the_search": "120 of these molecules, of up to 25 atoms, were drawn at random and calculated again from other starts, with twice the search. Of 63 main-group ones, 59 kept their ionisation energies and adiabatic affinity within 0.05 eV (about 0.5% of an ionisation energy), and in 1 a value changed by over 0.2 eV or only one search found the ion. Of 57 with a transition metal, 54 kept their ionisation energies and adiabatic affinity within 0.05 eV (about 0.5% of an ionisation energy), and in none a value changed by over 0.2 eV or only one search found the ion.", "check_in_a_second_code": "Psi4 1.11 repeated ωB97M-V's single points for 56 small molecules drawn at random, from its own first guess and with no search for the electronic state. Of 99 adiabatic ionisation energies and affinities, 88 agree within 0.02 eV (about 0.2% of an ionisation energy, or 1% of an affinity), and 9 differ by over 0.1 eV. In 8 of those Psi4's total energies are the higher, as they would be if it stopped in a higher state. The median difference is 0.3 meV. ", "doubts": ["Some of these results are doubtful; see the notes after them."], "ionisation": {"vertical_ionisation_energy": {"eV": {"ωB97M-V": 13.72, "PBE0-D3(BJ)": 13.46, "r²SCAN-D4": 13.05, "B2GP-PLYP-D3(BJ)": 13.76, "CCSD(T)": 13.82}, "agreement": "They agree on its sign, and span 0.77 eV (6% of ωB97M-V's).", "of_which_eV": {"spin–orbit": 0.0}}, "adiabatic_ionisation_energy": {"eV": {"ωB97M-V": 11.53, "PBE0-D3(BJ)": 11.43, "r²SCAN-D4": 11.4, "B2GP-PLYP-D3(BJ)": 11.55, "CCSD(T)": 11.58}, "agreement": "They agree on its sign, and span 0.18 eV (2% of ωB97M-V's).", "of_which_eV": {"zero-point": -0.04, "spin–orbit": -0.02}}, "the_ion's_relaxation_from_the_neutral's_structure_in_ωB97M-V_eV": -2.14, "the_orbital_that_is_emptied_in_ωB97M-V": {"percent_on": {"O 2p": 82, "F 2p": 12, "Ta 5d": 4}, "rms_radius_Å": 1.3, "without_that_electron_it_is_a": "doublet"}}, "attachment": {"vertical_electron_affinity": {"eV": {"ωB97M-V": 0.27, "PBE0-D3(BJ)": 0.41, "r²SCAN-D4": 0.4, "B2GP-PLYP-D3(BJ)": 0.13, "CCSD(T)": 0.19}, "agreement": "They agree on its sign, and span 0.28 eV (104% of ωB97M-V's).", "of_which_eV": {"spin–orbit": 0.06}}, "adiabatic_electron_affinity": {"eV": {"ωB97M-V": 0.97, "PBE0-D3(BJ)": 0.89, "r²SCAN-D4": 0.81, "B2GP-PLYP-D3(BJ)": 0.88, "CCSD(T)": 0.96}, "agreement": "They agree on its sign, and span 0.16 eV (16% of ωB97M-V's).", "of_which_eV": {"zero-point": 0.03, "spin–orbit": -0.02}}, "anion's_vertical_detachment_energy": {"eV": {"ωB97M-V": 2.18, "PBE0-D3(BJ)": 2.13, "r²SCAN-D4": 2.0, "B2GP-PLYP-D3(BJ)": 2.06, "CCSD(T)": 2.12}, "agreement": "They agree on its sign, and span 0.18 eV (8% of ωB97M-V's).", "of_which_eV": {"spin–orbit": 0.02}}, "the_ion's_relaxation_from_the_neutral's_structure_in_ωB97M-V_eV": -0.75, "the_extra_electron's_orbital_in_the_relaxed_anion_in_ωB97M-V": {"percent_on": {"Ta 5d": 64, "Ta 6s": 13, "F 2p": 9, "beyond the free atoms' filled and partly filled shells": 7}, "rms_radius_Å": 1.6, "without_that_electron_it_is_a": "singlet"}}, "breaking": {"a_threshold_is": "The least energy that an electron has to bring, for two parts at rest in their lowest forms. An ion can appear later than that, since no barrier or rate of breaking is calculated, and attachment happens only at the molecule's resonances, which aren't calculated either. A negative threshold means that the step gives out energy. To break a bond into neutrals or an ion pair, an electron usually has to excite the molecule first, which can take several eV more than the energy given. Only the breaks that are listed were calculated, and another, such as one within a ligand or the loss of H2 or HX, may need less.", "breaks": [{"parts": [{"species": "TaF3(OH)", "name": "trifluoro(hydroxo)tantalum", "spins": {"TaF3(OH)": "doublet", "TaF3(OH)⁺": "singlet", "TaF3(OH)⁻": "singlet"}, "in_ωB97M-V_eV": {"adiabatic ionisation energy": 7.0, "adiabatic electron affinity": 1.56}}, {"species": "F", "name": "fluorine atom", "spins": {"F": "doublet", "F⁺": "triplet", "F⁻": "singlet"}, "in_ωB97M-V_eV": {"adiabatic ionisation energy": 17.43, "adiabatic electron affinity": 3.34}}], "thresholds": [{"bond dissociation energy at 0 K": "TaF4(OH) → TaF3(OH) + F", "eV": {"ωB97M-V": 6.0, "PBE0-D3(BJ)": 5.9, "r²SCAN-D4": 6.11, "B2GP-PLYP-D3(BJ)": 6.05, "CCSD(T)": 6.04}, "agreement": "They agree on its sign, and span 0.21 eV (3% of ωB97M-V's).", "of_which_eV": {"zero-point": -0.08, "spin–orbit": 0.0}}, {"dissociative ionisation": "e⁻ + TaF4(OH) → TaF3(OH)⁺ + F + 2 e⁻", "eV": {"ωB97M-V": 13.0, "PBE0-D3(BJ)": 12.86, "r²SCAN-D4": 13.04, "B2GP-PLYP-D3(BJ)": 12.98, "CCSD(T)": 13.02}, "agreement": "They agree on its sign, and span 0.18 eV (1% of ωB97M-V's).", "of_which_eV": {"zero-point": -0.06, "spin–orbit": -0.04}, "dissociation_energy_of_TaF4(OH)⁺_into_these_in_ωB97M-V_eV": 1.47}, {"dissociative ionisation": "e⁻ + TaF4(OH) → TaF3(OH) + F⁺ + 2 e⁻", "eV": {"ωB97M-V": 23.43, "PBE0-D3(BJ)": 23.33, "r²SCAN-D4": 23.64, "B2GP-PLYP-D3(BJ)": 23.42, "CCSD(T)": 23.37}, "agreement": "They agree on its sign, and span 0.31 eV (1% of ωB97M-V's).", "of_which_eV": {"zero-point": -0.08, "spin–orbit": 0.0}, "dissociation_energy_of_TaF4(OH)⁺_into_these_in_ωB97M-V_eV": 11.9}, {"dissociative attachment": "e⁻ + TaF4(OH) → TaF3(OH)⁻ + F", "eV": {"ωB97M-V": 4.44, "PBE0-D3(BJ)": 4.56, "r²SCAN-D4": 4.84, "B2GP-PLYP-D3(BJ)": 4.52, "CCSD(T)": 4.38}, "agreement": "They agree on its sign, and span 0.46 eV (10% of ωB97M-V's).", "of_which_eV": {"zero-point": -0.1, "spin–orbit": 0.03}, "dissociation_energy_of_TaF4(OH)⁻_into_these_in_ωB97M-V_eV": 5.41}, {"dissociative attachment": "e⁻ + TaF4(OH) → TaF3(OH) + F⁻", "eV": {"ωB97M-V": 2.66, "PBE0-D3(BJ)": 2.68, "r²SCAN-D4": 2.83, "B2GP-PLYP-D3(BJ)": 2.69, "CCSD(T)": 2.7}, "agreement": "They agree on its sign, and span 0.17 eV (6% of ωB97M-V's).", "of_which_eV": {"zero-point": -0.08, "spin–orbit": 0.0}, "dissociation_energy_of_TaF4(OH)⁻_into_these_in_ωB97M-V_eV": 3.63}, {"ion pair": "e⁻ + TaF4(OH) → TaF3(OH)⁺ + F⁻ + e⁻", "eV": {"ωB97M-V": 9.66, "PBE0-D3(BJ)": 9.64, "r²SCAN-D4": 9.75, "B2GP-PLYP-D3(BJ)": 9.62, "CCSD(T)": 9.68}, "agreement": "They agree on its sign, and span 0.13 eV (1% of ωB97M-V's).", "of_which_eV": {"zero-point": -0.06, "spin–orbit": -0.04}}]}, {"parts": [{"species": "TaF4", "name": "tantalum tetrafluoride", "spins": {"TaF4": "doublet"}, "notes": ["Its ions weren't calculated here."]}, {"species": "OH", "name": "hydroxyl radical", "spins": {"OH": "doublet", "OH⁺": "triplet", "OH⁻": "singlet"}, "in_ωB97M-V_eV": {"adiabatic ionisation energy": 12.98, "adiabatic electron affinity": 1.7}}], "thresholds": [{"bond dissociation energy at 0 K": "TaF4(OH) → TaF4 + OH", "eV": {"ωB97M-V": 4.97, "PBE0-D3(BJ)": 4.89, "r²SCAN-D4": 5.0, "B2GP-PLYP-D3(BJ)": 5.05, "CCSD(T)": 5.02}, "agreement": "They agree on its sign, and span 0.16 eV (3% of ωB97M-V's).", "of_which_eV": {"zero-point": -0.15, "spin–orbit": 0.01}}, {"dissociative ionisation": "e⁻ + TaF4(OH) → TaF4 + OH⁺ + 2 e⁻", "eV": {"ωB97M-V": 17.95, "PBE0-D3(BJ)": 17.85, "r²SCAN-D4": 17.99, "B2GP-PLYP-D3(BJ)": 17.98, "CCSD(T)": 17.94}, "agreement": "They agree on its sign, and span 0.14 eV (1% of ωB97M-V's).", "of_which_eV": {"zero-point": -0.19, "spin–orbit": 0.01}, "dissociation_energy_of_TaF4(OH)⁺_into_these_in_ωB97M-V_eV": 6.42}, {"dissociative attachment": "e⁻ + TaF4(OH) → TaF4 + OH⁻", "eV": {"ωB97M-V": 3.27, "PBE0-D3(BJ)": 3.31, "r²SCAN-D4": 3.38, "B2GP-PLYP-D3(BJ)": 3.32, "CCSD(T)": 3.24}, "agreement": "They agree on its sign, and span 0.14 eV (4% of ωB97M-V's).", "of_which_eV": {"zero-point": -0.14, "spin–orbit": 0.01}, "dissociation_energy_of_TaF4(OH)⁻_into_these_in_ωB97M-V_eV": 4.23}]}], "notes": ["Some or all of the channels that give an ion of TaF4 are missing here, and they may need much less than those given."]}, "structures": [{"species": "TaF4(OH)", "spin": "singlet", "in_ωB97X-D3(BJ)": {"parts": [{"part": "Ta", "count": 1, "Hirshfeld_charge_e": 1.0}, {"part": "F", "count": 2, "distances_Å": {"Ta–F": 1.862}, "Hirshfeld_charge_e": -0.21}, {"part": "F", "count": 1, "distances_Å": {"Ta–F": 1.88}, "Hirshfeld_charge_e": -0.23}, {"part": "F", "count": 1, "distances_Å": {"Ta–F": 1.893}, "Hirshfeld_charge_e": -0.25}, {"part": "OH", "count": 1, "distances_Å": {"Ta–O": 1.874}, "Hirshfeld_charge_e": -0.1}], "angles_degrees": {"F–Ta–F": [89, 90, 124, 178], "F–Ta–O": [91, 92, 118]}, "zero_point_energy_eV": 0.603, "harmonic_wavenumbers_cm⁻¹": "89 126 200 214 234 273 275 384 547 633 662 692 713 768 3908", "atoms_Å": "Ta 0.000 0.000 0.000; F 1.766 -0.329 -0.489; F -0.580 -1.333 -1.192; F -0.867 -0.872 1.397; F 0.625 1.287 1.239; O -0.945 1.320 -0.936; H -0.993 2.257 -0.725"}}, {"species": "TaF4(OH)⁺", "spin": "doublet", "⟨S²⟩_in_ωB97M-V": 0.75, "starts_relaxed": {"by the learned potential": 22, "by DFT": 7}, "in_ωB97X-D3(BJ)": {"parts": [{"part": "Ta", "count": 1, "Hirshfeld_charge_e": 1.2, "Hirshfeld_spin": 0.01}, {"part": "F", "count": 2, "distances_Å": {"Ta–F": 1.81}, "Hirshfeld_charge_e": -0.11, "Hirshfeld_spin": 0.0}, {"part": "F", "count": 2, "distances_Å": {"Ta–F": 1.821}, "Hirshfeld_charge_e": -0.13, "Hirshfeld_spin": 0.02}, {"part": "OH", "count": 1, "distances_Å": {"Ta–O": 2.319}, "Hirshfeld_charge_e": 0.29, "Hirshfeld_spin": 0.96}], "angles_degrees": {"F–Ta–F": [101, 115, 116, 118], "F–Ta–O": [76, 79, 82, 176]}, "zero_point_energy_eV": 0.562, "harmonic_wavenumbers_cm⁻¹": "88 123 179 191 203 214 231 259 311 538 760 763 769 792 3640", "atoms_Å": "Ta 0.000 0.000 0.000; F 1.396 -1.015 0.544; F -0.172 -0.538 -1.727; F -1.273 -0.512 1.197; F 0.683 1.672 0.228; O -1.876 1.191 -0.661; H -2.082 2.140 -0.502"}}, {"species": "TaF4(OH)⁻", "spin": "doublet", "⟨S²⟩_in_ωB97M-V": 0.75, "starts_relaxed": {"by the learned potential": 22, "by DFT": 7}, "in_ωB97X-D3(BJ)": {"parts": [{"part": "Ta", "count": 1, "Hirshfeld_charge_e": 0.59, "Hirshfeld_spin": 0.83}, {"part": "F", "count": 2, "distances_Å": {"Ta–F": 1.923}, "Hirshfeld_charge_e": -0.3, "Hirshfeld_spin": 0.01}, {"part": "F", "count": 1, "distances_Å": {"Ta–F": 1.961}, "Hirshfeld_charge_e": -0.34, "Hirshfeld_spin": 0.03}, {"part": "F", "count": 1, "distances_Å": {"Ta–F": 2.006}, "Hirshfeld_charge_e": -0.36, "Hirshfeld_spin": 0.05}, {"part": "OH", "count": 1, "distances_Å": {"Ta–O": 1.957}, "Hirshfeld_charge_e": -0.28, "Hirshfeld_spin": 0.07}], "angles_degrees": {"F–Ta–F": [86, 90, 151, 163], "F–Ta–O": [79, 104, 118]}, "zero_point_energy_eV": 0.576, "harmonic_wavenumbers_cm⁻¹": "63 97 163 184 214 268 285 488 530 555 596 606 638 856 3754", "atoms_Å": "Ta 0.000 0.000 0.000; F 1.764 -0.075 -0.762; F -0.299 -1.722 -0.890; F -1.312 -0.594 1.274; F 0.608 1.422 1.279; O -0.799 1.592 -0.809; H -0.586 2.376 -0.282"}}], "notes_on_the_results": {"doubts": ["In r²SCAN-D4, TaF4(OH)⁺ at the neutral's structure slid away from the electronic state that it started in."]}, "run_times": ["ωB97X-D3(BJ) relaxations of a neutral species, with its vibrations, and its single points in four functionals and with spin–orbit coupling, and its ions at that structure, its Hartree–Fock orbitals and its dipole in small fields, in PySCF (7 atoms): 684 s on 8 vCPUs (AMD EPYC).", "CCSD(T) in a quadruple-zeta basis, in PySCF, 6 runs (7 atoms): 214 to 2,798 s each on 32 vCPUs (AMD EPYC, Intel Xeon).", "search over the ions' shapes, conformers and spins, with the learned potential OrbMol-v2, 2 runs (6 to 7 atoms): 31 to 33 s each on 4 vCPUs (AMD EPYC).", "ωB97X-D3(BJ) relaxations of a cation, with its vibrations, and its single points in four functionals and with spin–orbit coupling, in PySCF (7 atoms): 1,074 s on 8 vCPUs (AMD EPYC).", "ωB97X-D3(BJ) relaxations of an anion, with its vibrations, and its single points in four functionals and with spin–orbit coupling, in PySCF (7 atoms): 890 s on 8 vCPUs (AMD EPYC).", "ωB97X-D3(BJ) relaxations of a neutral species, with its vibrations, and its single points in four functionals and with spin–orbit coupling, and its ions at that structure, its Hartree–Fock orbitals and its dipole in small fields, in PySCF, 3 runs (1 to 6 atoms): 14 to 731 s each on 4 vCPUs (AMD EPYC).", "CCSD(T) in a quadruple-zeta basis, in PySCF, 7 runs (5 to 6 atoms): 109 to 858 s each on 16 vCPUs (AMD EPYC, Intel Xeon).", "ωB97X-D3(BJ) relaxations of a cation, with its vibrations, and its single points in four functionals and with spin–orbit coupling, in PySCF, 3 runs (1 to 6 atoms): 10 to 469 s each on 4 vCPUs (AMD EPYC).", "ωB97X-D3(BJ) relaxations of an anion, with its vibrations, and its single points in four functionals and with spin–orbit coupling, in PySCF, 3 runs (1 to 6 atoms): 13 to 893 s each on 4 vCPUs (AMD EPYC).", "CCSD(T) in a quadruple-zeta basis, in PySCF, 6 runs (1 to 2 atoms): 7 to 8 s each on 4 vCPUs (AMD EPYC).", "ωB97X-D3(BJ) relaxations of a neutral species, with its vibrations, and its single points in four functionals and with spin–orbit coupling, in PySCF (5 atoms): 269 s on 4 vCPUs (AMD EPYC)."]}